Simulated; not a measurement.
{"formula": "CsMnPuS3", "space_group": "Cmcm", "property": "magnetic ground state among collinear orders", "method": {"name": "r²SCAN+rVV10", "program": "dft", "known_error": "On compounds of Ce, Yb and the actinides in our tests, it told rightly whether a magnet has a net moment or is an antiferromagnet in 29 of 41, and gave moments to 30 of 43 that have no magnetic order."}, "notes": ["The moments are spins alone, and a site's is that within a sphere whose radius is about 0.4 of its atom's shortest bond.", "A label such as S1 counts that element's sites, in the structure's order.", "The values with spin–orbit coupling rest on a further run, with no atom moved and the spins started along c. All the others leave it out. A small change in an actinide's spin doesn't show that the coupling matters little.", "A partly filled 5f shell has several states in r²SCAN, and a calculation can end in one that is up to 0.1 eV per atom above the lowest, with another gap and another ranking of the magnetic orders.", "The moments on plutonium are the spins alone, without the orbital moment, which opposes the spin and is usually as large or larger. The real moments on plutonium, and their order, may be quite different, or they may vanish. With five 5f electrons plutonium's real moment is about 1 μB at most, and with six it is zero, so a larger spin here doesn't mean a larger real moment.", "The fillings of the 5f orbitals in these states weren't compared, so some of the difference between them may not be a coupling of the spins.", "r²SCAN puts the filled 5f levels of plutonium too high and the empty ones too low, so the real gap may be much wider than r²SCAN's.", "The ground state's two gaps alone don't show whether spin–orbit coupling has inverted the bands.", "With spin–orbit coupling a gap in r²SCAN+rVV10 is usually too narrow, unless the bands are inverted, so it needn't be nearer the real one than the gap without."], "caution": "Some of these results are doubtful; see the notes after them.", "values": {"magnetic_order": "ferrimagnetic", "kind_of_order_is_decided_in_this_method": null, "net_moment_μB_per_formula_unit": 0.0, "site_moments_μB": {"Mn": 4.04, "Pu": -4.6, "S1": 0.09, "S2": 0.08}, "with_spin_orbit": {"sizes_of_spin_moments_μB": {"Mn": 4.03, "Pu": 4.41}, "net_spin_moment_μB_per_formula_unit": 0.15}, "without_it_on_the_same_k_points": {"sizes_of_spin_moments_μB": {"Mn": 4.04, "Pu": 4.6}, "net_spin_moment_μB_per_formula_unit": 0.0}, "list_of_orders": [{"order": "spins opposed in half of the Mn–Pu pairs at 3.49 Å, none of the Pu–Pu pairs at 5.48 Å, all of the Mn–Mn pairs at 5.62 Å and all of the Mn–Pu pairs at 7.47 Å", "energy_meV_per_magnetic_atom": -50}, {"order": "spins opposed in half of the Mn–Pu pairs at 3.49 Å, none of the Pu–Pu pairs at 5.48 Å, all of the Mn–Mn pairs at 5.62 Å and none of the Mn–Pu pairs at 7.47 Å", "energy_meV_per_magnetic_atom": -50}, {"order": "spins opposed in half of the Mn–Pu pairs at 3.49 Å, all of the Pu–Pu pairs at 5.48 Å, none of the Mn–Mn pairs at 5.62 Å and half of the Mn–Pu pairs at 7.47 Å", "energy_meV_per_magnetic_atom": -48}, {"order": "the ground state's order (spins opposed in all of the Mn–Pu pairs at 3.49 Å, none of the Pu–Pu pairs at 5.48 Å, none of the Mn–Mn pairs at 5.62 Å and all of the Mn–Pu pairs at 7.47 Å)", "energy_meV_per_magnetic_atom": -46}, {"order": "parallel spins", "energy_meV_per_magnetic_atom": 0}]}, "structure": {"cell": {"a": 4.14, "b": 15.112, "c": 10.758}, "sites": [["Cs", "4c", 0, 0.2619, 0.25], ["Mn", "4c", 0, 0.5388, 0.25], ["Pu", "4a", 0, 0, 0], ["S", "4c", 0, 0.9508, 0.25], ["S", "8f", 0, 0.3834, 0.5595]], "relaxed_in": "r²SCAN+rVV10", "starting_structure": "a calculated one from the Alexandria database"}, "ground_state": {"method": "r²SCAN+rVV10", "program": "dft", "energy_above_hull_meV_per_atom": 11}, "notes_on_the_results": {"notes": ["By their coarse meshes of k-points, the list's energies can be several meV off.", "Spins are opposed in all of the Mn–Pu pairs at 3.44 Å and in none of the Mn–Mn pairs at 4.14 Å. The pairs that S bridges at over 140° are Pu–S–Pu at 5.38 Å (149°), all parallel.", "This is the lowest state found from 11 collinear starts. The list's distances and energies, per Mn or Pu atom, are from rougher runs with fewer k-points, on the structure relaxed from parallel spins. With the two compared states relaxed and with the full k-points, this state lies 56 meV per Mn or Pu atom below parallel spins. The order that is lowest in the list ends 1.0 meV per Mn or Pu atom above this one. The list leaves out further states, from −47 up.", "A run with spin–orbit coupling can settle in several states, so it was started both afresh and from the saved density of a run without the coupling. The start from the density gives the values with the coupling, since it ended 17 meV per Pu atom below the fresh start, which had a gap of 0.28 eV. These starts can't rule out a still lower state. Each run that read the density was on the DFT code, and its time includes a repeat of the run that saved it."]}}